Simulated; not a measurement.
{"subject": "A step of wet etching: the Ge–H bond of Ge(GeH₃)₃–H, attacked in water by H₂SO₅, as an oxidant, with 3 further water molecules", "context": "The cluster is a free molecule that stands for one site of germanium, with no lattice to hold it. The etchant is met in sulfuric acid with H₂O₂. Clusters and etchants are crossed systematically, so this needn't be a workable etch, and one step's rate isn't a film's etch rate.", "cluster_smiles": "[GeH3][Ge:1]([GeH3])([GeH3])[H:2]", "etchant_smiles": "[OH:3][O:4]S(O)(=O)=O", "numbered_atoms": "1 is the centre, 2 leaves it, and 3 or an atom like it attacks, and parts from 4. Protons on N, O, S and halogens are free to move, so the names are of the starting forms.", "total_charge": 0, "method": {"search": "A learned potential (OrbMol-v2), with a correction for the solvent that we fitted to DFT, searched at random for the complexes, intermediates and saddles, with protons passing directly or by way of the other molecules. It kept only paths on which the named etchant breaks the named bond, though a water may bind the centre too, and which leave the cluster's other bonds whole. So an attack by another of the molecules, on another bond or on a capping group may be faster. Most of that search ran on a quicker network that we taught to copy the potential, which then refined the lowest. All structures are closed shells, so no path by way of radicals, or of the solid's own electrons and holes, was searched.", "structures_and_vibrations": "B3LYP-D4 in PySCF, in a C-PCM continuum of water with SMD's radii (but at least 2 Å for metals), then converged the lowest candidates, followed each saddle downhill to both its ends by relaxations in short steps, and gave the vibrations, by differences of its forces. Its basis is def2-SVP on H to F, and def2-TZVP on heavier atoms without the main groups' f functions, with diffuse functions on N, chalcogens and halogens. Every structure, vibration and energy here is from DFT or beyond. ", "energies": "Final energies are single points by PySCF, in the def2-TZVPD basis with density fitting, in SMD's continuum of water at 25 °C, with SMD18's radii for Br and I and at least 2 Å for each metal. Elements past Kr have def2's scalar-relativistic core potentials, and there is no other relativity, no spin–orbit coupling and no counterpoise correction. The second continuum is C-PCM, with 1.2 times the van der Waals radii (1.32 Å for H, and at least 2.4 Å for metals) and no surface tensions. The values in a vacuum are on the same structures. There most ions with two or more negative charges don't bind their last electrons, which only the basis holds in. CCSD(T) is a composite estimate of its basis limit in a vacuum, with ωB97M-V's solvation energy added: Hartree–Fock in quadruple zeta, MP2's correlation extrapolated from triple and quadruple zeta (both by PySCF), and Psi4's DLPNO-CCSD(T) less its local MP2 in triple zeta, with its normal cut-offs, but for a tight one on pairs and looser ones on triples. The bases are jun-cc-pV(n+d)Z for H, B to F and Al to Cl, cc-pwCVnZ for the d block, and aug-cc-pwCVnZ less its highest diffuse shell for the heavier p block, with core potentials from Cu on. The d block's outer cores and the heavier p block's d shells are correlated, and other cores are frozen. On 14 small reactions of ours, the local approximation was 0.014 eV (0.6% of their mean size) from canonical CCSD(T) on average, and at most 0.04 eV (3%), and bound every complex a little too weakly.", "charges_and_bond_orders": "Charges, Wiberg's bond orders (both in intrinsic atomic orbitals) and frontier levels are ωB97M-V's in SMD. Atoms are numbered by their lines in that point's own structure, and angles are in degrees.", "free_energies": "A free energy adds to each method's energy the zero-point and thermal terms of a rigid rotor and harmonic oscillator, with Grimme's free-rotor entropy for soft modes, at 1 mol/L. Each state is the lowest arrangement that was found for it, with no symmetry number or entropy of conformers, so values are for one bond. Changes of conformer and of hydrogen bonds, the moves of protons away from an intermediate's centre or within the reactants' and products' complexes, and a metal's uptake of water are all taken to be fast.", "barriers_and_rates": "The barrier is the largest rise in free energy along the path, from the separate reactants, their complex, or any intermediate that is reached before that rise's top. B3LYP-D4, with estimated thermal terms, judges which minima off the path are so reached. But where such a minimum seemed deep enough to raise the barrier, and its way in lay within about 30 kJ/mol of that top, ωB97M-V at 25 °C settles it for all methods. Every method's barrier is along the path that is lowest by ωB97M-V, which needn't be its own lowest. Rates are Eyring's, with no tunnelling or recrossing. The continuum is that of pure water at 25 °C at every temperature, which is a rough stand-in for a hot or concentrated bath, and its own entropy is counted in the energy. Bringing molecules together costs a gas's entropy here, so a barrier from the separate reactants probably grows too fast with temperature, by roughly 15 kJ/mol in 100 K, and these rates give no reliable activation energy."}, "known_errors": "These calculations missed their check against measurements, in every method. On 31 measured rates of molecules in water, ωB97M-V's barriers are 13 kJ/mol (17%) off on average, which is over a hundredfold in rate. It orders 49 of 53 clearly different pairs of molecules' rates rightly, but its differences are about as far off as the measured ones are large. Against 19 etch rates of Si, Ge and their compounds, each taken as one site's barrier, it's 27 kJ/mol (30%) off, and orders only 16 of 21 clear pairs rightly, so it doesn't predict selectivities. Its 22 activation energies are 30 kJ/mol (51%) too low on average. No molecule tested an oxidation, fluoride's attack on Si, or any bond of Si or Ge but Si–O, and nothing tested HfO₂, ZrO₂, a low-k film or any III–V compound but AlN. For bonds of Ge, ωB97M-V rightly makes SiGe slower than Si in TMAH, but with a barrier 40 kJ/mol (46%) too high. That of Ge in H₂O₂ is 57 (83%) too high, which wrongly makes it slower than Si there, though it really etches far faster. In our oxidations by peroxides, ωB97M-V is on average 14 kJ/mol (about 12% of the barrier) above CCSD(T) at 100 highest saddles whose O–O is over 1.7 Å, by up to 49, but on average level with it at 292 shorter ones. So a barrier with a long O–O is probably too high, and its choice between two mechanisms with unlike O–O lengths is unreliable. The products' complex is the lowest oxidised form that was found, which may lie further steps beyond the last saddle. In our own tests, three new searches in place of the one, with an earlier and less thorough way of following them up, moved 102 barriers by 4 kJ/mol (6%) on average, 13 of them by over 10, and by at most 26. Converging and vibrating the structures again in a triple-zeta basis on every atom moved 21 smaller cases' barriers by 1.2 kJ/mol (1.4%) on average, and by at most 4. The forces leave out the grid's response. Adding it, on a finer grid, moved 34 structures' free energies by 0.3 kJ/mol on average (0.4% of a typical barrier), and by at most 3.", "separate_reactants": {"about": "The zero of every level is the cluster alone at 1 mol/L, and the etchant together with its waters at 1 mol/L, each in the continuum. That leaves out the coming together of HSO₅⁻ and H₃O⁺ from a dilute bath, whose free energy is +20 kJ/mol by ωB97M-V at 1 mol/L, from three waters round each.", "cluster": {"centre": "Ge2", "centre's_charge": 0.02, "centre's_neighbours": [{"atoms": "Ge2–H8", "group": "H, which leaves", "length_ang": 1.548, "bond_order": 0.96, "charge": -0.07}, {"atoms": "Ge2–Ge1", "group": "GeH₃", "length_ang": 2.437, "bond_order": 0.99, "charge": 0.28, "angle_from_the_leaving_atom": 109}, {"atoms": "Ge2–Ge3", "group": "GeH₃", "length_ang": 2.438, "bond_order": 0.99, "charge": 0.28, "angle_from_the_leaving_atom": 109}, {"atoms": "Ge2–Ge4", "group": "GeH₃", "length_ang": 2.438, "bond_order": 0.99, "charge": 0.28, "angle_from_the_leaving_atom": 109}], "highest_filled_eV": -9.278, "lowest_empty_eV": 1.232}, "etchant_with_its_waters": {"molecules": "HSO₅⁻ + H₃O⁺ + 2 H₂O", "highest_filled_eV": -10.793}}, "mechanism": "oxidation in one step", "lowest_path_found": [{"point": "the reactants' complex", "molecules": "HSO₅⁻ + Ge₄H₁₀ + H₃O⁺ + 2 H₂O", "free_energy_at_25_C_kJ_per_mol": {"ωB97M-V": 26.7, "PBE0-D3(BJ)": 27.4, "r²SCAN-D4": 30.6, "LC-ωPBE-D3(BJ)": 24.4, "ωB97M-V in C-PCM": 38.7}, "energy_without_thermal_terms_by_ωB97M-V_kJ_per_mol": -26.1, "centre": "Ge2", "centre's_charge": 0.02, "centre's_neighbours": [{"atoms": "Ge2–H5", "group": "H, which leaves", "length_ang": 1.55, "bond_order": 0.96, "charge": -0.07}, {"atoms": "Ge2–Ge1", "group": "GeH₃", "length_ang": 2.442, "bond_order": 0.99, "charge": 0.28, "angle_from_the_leaving_atom": 107}, {"atoms": "Ge2–Ge3", "group": "GeH₃", "length_ang": 2.44, "bond_order": 0.99, "charge": 0.28, "angle_from_the_leaving_atom": 107}, {"atoms": "Ge2–Ge4", "group": "GeH₃", "length_ang": 2.44, "bond_order": 0.99, "charge": 0.29, "angle_from_the_leaving_atom": 107}], "imaginary_modes_counted_as_real_per_cm": ["92i"]}, {"point": "saddle 1", "what": "Between the two ends of its descents, Ge2–O6 forms, H5–O6 forms, Ge2–H5 breaks and O6–O7 breaks.", "unstable_mode_per_cm": "770i", "that_mode_mostly_changes": ["H5–O6", "Ge2–H5"], "free_energy_at_25_C_kJ_per_mol": {"ωB97M-V": 114.9, "PBE0-D3(BJ)": 82.2, "r²SCAN-D4": 55.2, "LC-ωPBE-D3(BJ)": 126.0, "ωB97M-V in C-PCM": 148.4}, "energy_without_thermal_terms_by_ωB97M-V_kJ_per_mol": 70.2, "centre": "Ge2", "centre's_charge": 0.05, "centre's_neighbours": [{"atoms": "Ge2–H5", "group": "H, which leaves", "length_ang": 1.628, "bond_order": 0.71, "charge": 0.01}, {"atoms": "Ge2–Ge1", "group": "GeH₃", "length_ang": 2.438, "bond_order": 0.98, "charge": 0.3, "angle_from_the_leaving_atom": 105}, {"atoms": "Ge2–Ge3", "group": "GeH₃", "length_ang": 2.442, "bond_order": 0.98, "charge": 0.29, "angle_from_the_leaving_atom": 104}, {"atoms": "Ge2–Ge4", "group": "GeH₃", "length_ang": 2.44, "bond_order": 0.98, "charge": 0.29, "angle_from_the_leaving_atom": 106}, {"atoms": "Ge2–O6", "group": "OH(O)", "length_ang": 3.045, "bond_order": 0.09, "charge": -0.41, "hydrogen_bonds_accepted": 0, "angle_from_the_leaving_atom": 10}], "other_changing_bonds": [{"atoms": "H5–O6", "length_ang": 1.47, "bond_order": 0.21}, {"atoms": "O6–O7", "length_ang": 1.71, "bond_order": 0.7}]}, {"point": "the products' complex", "molecules": "Ge₄H₉SO₄⁻ + H₃O⁺ + 3 H₂O", "free_energy_at_25_C_kJ_per_mol": {"ωB97M-V": -368.4, "PBE0-D3(BJ)": -366.1, "r²SCAN-D4": -357.0, "LC-ωPBE-D3(BJ)": -375.2, "ωB97M-V in C-PCM": -355.6}, "energy_without_thermal_terms_by_ωB97M-V_kJ_per_mol": -431.4, "centre": "Ge2", "centre's_charge": 0.39, "centre's_neighbours": [{"atoms": "Ge2–H5", "group": "H(O), which leaves", "length_ang": 3.73, "bond_order": 0, "charge": 0.39}, {"atoms": "Ge2–Ge1", "group": "GeH₃", "length_ang": 2.445, "bond_order": 0.96, "charge": 0.29}, {"atoms": "Ge2–Ge3", "group": "GeH₃", "length_ang": 2.448, "bond_order": 0.96, "charge": 0.29}, {"atoms": "Ge2–Ge4", "group": "GeH₃", "length_ang": 2.441, "bond_order": 0.97, "charge": 0.3}, {"atoms": "Ge2–O7", "group": "O(S)", "length_ang": 1.919, "bond_order": 0.59, "charge": -0.89, "hydrogen_bonds_accepted": 1}]}], "barrier": {"at_25_C_kJ_per_mol": {"ωB97M-V": 114.9, "PBE0-D3(BJ)": 82.2, "r²SCAN-D4": 55.2, "LC-ωPBE-D3(BJ)": 126.0, "ωB97M-V in C-PCM": 148.4}, "range_over_the_methods_kJ_per_mol": 93.2, "that_range_as_percent_of_ωB97M-V's_barrier": 81, "by_ωB97M-V_it_runs": "from the separate reactants to saddle 1", "its_parts_by_ωB97M-V_kJ_per_mol": {"energy_in_a_vacuum": 84.3, "the_continuum": -14.1, "zero_point_energy": -6.6, "thermal_enthalpy": 3.1, "minus_T_times_entropy": 48.3}, "the_same_rise_by_the_structures'_B3LYP-D4_kJ_per_mol": 79.1}, "rates": [{"celsius": 25, "barrier_by_ωB97M-V_kJ_per_mol": 114.9, "log10_of_the_rate_per_second_with_1_mol_per_L_of_etchant_with_its_parts_together": {"ωB97M-V": -7.3, "PBE0-D3(BJ)": -1.6, "r²SCAN-D4": 3.1, "LC-ωPBE-D3(BJ)": -9.3, "ωB97M-V in C-PCM": -13.2}}, {"celsius": 80, "barrier_by_ωB97M-V_kJ_per_mol": 124.6, "log10_of_the_rate_per_second_with_1_mol_per_L_of_etchant_with_its_parts_together": {"ωB97M-V": -5.6, "PBE0-D3(BJ)": -0.7, "r²SCAN-D4": 3.3, "LC-ωPBE-D3(BJ)": -7.2, "ωB97M-V in C-PCM": -10.5}}, {"celsius": 130, "barrier_by_ωB97M-V_kJ_per_mol": 133.3, "log10_of_the_rate_per_second_with_1_mol_per_L_of_etchant_with_its_parts_together": {"ωB97M-V": -4.3, "PBE0-D3(BJ)": -0.1, "r²SCAN-D4": 3.4, "LC-ωPBE-D3(BJ)": -5.8, "ωB97M-V in C-PCM": -8.7}}], "net_reaction": {"about": "That bond's reaction with the neutral reagent, between separate molecules in the continuum with no explicit water, each at 1 mol/L but for water, which is pure. The path's own products may differ from these, as by taking up water. Against eight measured equilibria, ωB97M-V's net reactions are 28 kJ/mol (109%) too favourable for the four in which HF replaces a borate's OH, and 6 (47%) off on average for the rest.", "smiles": "O=S(=O)(O)OO + [GeH3][GeH]([GeH3])[GeH3] >> O=S(=O)(O)O + [OH][Ge]([GeH3])([GeH3])[GeH3]", "free_energy_at_25_C_kJ_per_mol": {"ωB97M-V": -370.5, "PBE0-D3(BJ)": -365.7, "r²SCAN-D4": -360.1, "LC-ωPBE-D3(BJ)": -373.9, "CCSD(T)": -377.6, "ωB97M-V in C-PCM": -361.0}, "energy_without_thermal_terms_by_ωB97M-V_kJ_per_mol": -375.1}, "starts_in_the_search": 8729, "doubts": ["Some of these results are doubtful; see the notes after them."], "series": ["Ge–H, with H or GeH₃ on the centre, in which what changes is the number of GeH₃ groups on the centre", "Ge–H, with OH or GeH₃ on the centre, in which what changes is the number of GeH₃ groups on the centre", "Ge–H, with F or GeH₃ on the centre, in which what changes is the number of GeH₃ groups on the centre", "Ge–H, with SiH₃ or GeH₃ on the centre, in which what changes is the number of GeH₃ groups on the centre", "M–H with three M′H₃ groups, in which what changes is the elements M and M′", "Ge(GeH₃)₃–H with each etchant"], "structures_ang": {"the separate cluster": ["Ge -1.952 -0.707 1.010", "Ge -0.328 0.468 -0.377", "Ge 1.312 1.591 1.034", "Ge 0.790 -1.099 -1.873", "H -2.678 0.264 1.966", "H -1.239 -1.776 1.866", "H -3.017 -1.417 0.147", "H -1.069 1.530 -1.226", "H 0.633 2.601 1.985", "H 2.067 0.556 1.895", "H 2.350 2.356 0.183", "H 1.827 -0.380 -2.762", "H 1.528 -2.177 -1.052", "H -0.224 -1.810 -2.795"], "the reactants' complex": ["Ge 2.053 2.792 0.676", "Ge -0.120 2.775 -0.437", "Ge -1.820 1.513 0.775", "Ge 0.056 1.971 -2.735", "H -0.606 4.245 -0.506", "O 1.025 -0.700 2.184", "O 1.085 -0.404 0.778", "S 2.227 -1.352 0.031", "O 3.480 -1.111 0.708", "O 1.749 -2.730 0.193", "O 2.109 -0.832 -1.313", "O -1.388 -1.990 2.267", "O -1.759 -1.840 -1.890", "O -0.807 -3.200 0.041", "H 2.593 4.241 0.724", "H 1.958 2.280 2.127", "H 3.085 1.938 -0.083", "H -1.934 0.071 0.245", "H -1.505 1.443 2.284", "H -3.203 2.184 0.610", "H -0.957 2.695 -3.650", "H 1.471 2.207 -3.306", "H -0.236 0.459 -2.822", "H -1.446 -2.171 -2.748", "H -2.118 -1.351 2.203", "H 0.153 -1.175 2.253", "H -1.585 -2.547 3.038", "H -1.438 -0.923 -1.842", "H -1.191 -2.650 -0.747", "H -1.127 -2.769 0.903", "H 0.195 -3.067 0.039"], "saddle 1": ["Ge -0.172 1.358 -3.627", "Ge 0.786 0.336 -1.632", "Ge 2.712 1.548 -0.746", "Ge 1.195 -2.060 -1.848", "H -0.353 0.498 -0.480", "O -1.685 0.675 0.116", "O -3.194 0.917 0.886", "S -3.116 0.259 2.332", "O -2.873 -1.175 2.156", "O -2.032 0.922 3.060", "O -4.439 0.560 2.859", "O 1.419 -1.001 1.889", "O 0.558 1.299 2.374", "O -0.585 -2.450 1.498", "H 0.842 1.280 -4.786", "H -1.460 0.620 -4.044", "H -0.510 2.839 -3.362", "H 2.256 2.850 -0.056", "H 3.677 1.899 -1.897", "H 3.458 0.674 0.282", "H -0.125 -2.847 -1.712", "H 1.821 -2.366 -3.224", "H 2.164 -2.527 -0.743", "H -2.087 0.127 -0.588", "H 0.590 1.872 1.592", "H 0.581 -1.610 1.684", "H 1.991 -0.996 1.100", "H 1.079 -0.014 2.053", "H -0.404 1.180 2.577", "H -1.411 -1.947 1.715", "H -0.680 -2.718 0.570"], "the products' complex": ["Ge 0.688 0.307 -3.878", "Ge 0.436 -0.846 -1.737", "Ge 2.430 -2.037 -0.963", "Ge -1.640 -2.098 -1.451", "H 0.906 -0.563 1.953", "O 0.247 -1.161 2.384", "O 0.113 0.603 -0.520", "S 1.269 1.480 0.103", "O 2.181 1.817 -0.981", "O 0.579 2.642 0.668", "O 1.898 0.645 1.135", "O -0.365 2.600 3.234", "O -2.459 0.992 0.427", "O -1.693 0.451 2.812", "H 2.164 0.655 -4.144", "H 0.172 -0.602 -5.010", "H -0.147 1.601 -3.842", "H 2.631 -3.212 -1.943", "H 3.671 -1.129 -1.007", "H 2.230 -2.594 0.457", "H -1.770 -2.562 0.011", "H -1.600 -3.323 -2.382", "H -2.849 -1.215 -1.816", "H 0.677 -1.481 3.192", "H -1.214 1.327 3.059", "H -0.906 3.392 3.375", "H 0.015 2.697 2.326", "H -1.589 0.879 -0.021", "H -3.053 0.356 0.000", "H -0.940 -0.243 2.685", "H -2.083 0.619 1.876"]}, "notes_on_the_results": {"doubts": ["The structures' own method gives a barrier 36 kJ/mol lower, so ωB97M-V's own saddle may lie elsewhere."]}, "run_times": ["search by a learned potential (OrbMol-v2) plus a model of solvation (31 atoms): 1,080 s on 32 vCPUs (Intel Xeon).", "convergence of saddles, with the descents to their ends, by B3LYP-D4 in C-PCM water, in PySCF (31 atoms): 2,185 s on 16 vCPUs (Intel Xeon).", "relaxation of the lowest candidates by B3LYP-D4 in C-PCM water, in PySCF, 4 runs (31 atoms): 164 to 1,682 s each on 16 vCPUs (AMD EPYC, Intel Xeon).", "vibrations by B3LYP-D4 in C-PCM water, in PySCF, 3 runs (31 atoms): 2,057 to 3,219 s each on 32 vCPUs (AMD EPYC, Intel Xeon).", "def2-TZVPD single points in PySCF, in four functionals in SMD water, and in ωB97M-V also in C-PCM and a vacuum, 4 runs (31 atoms): 1,252 to 2,025 s each on 8 vCPUs (AMD EPYC, Intel Xeon).", "search by a learned potential (OrbMol-v2) plus a model of solvation, 3 runs (14 to 17 atoms): 23 to 750 s each on 16 vCPUs (AMD EPYC).", "relaxation of the lowest candidates by B3LYP-D4 in C-PCM water, in PySCF, 3 runs (14 to 17 atoms): 34 to 199 s each on 8 vCPUs (AMD EPYC, Intel Xeon).", "vibrations by B3LYP-D4 in C-PCM water, in PySCF, 3 runs (14 to 17 atoms): 192 to 281 s each on 16 vCPUs (AMD EPYC).", "search by a learned potential (OrbMol-v2) plus a model of solvation, 2 runs (7 to 8 atoms): 141 to 193 s each on 4 vCPUs (AMD EPYC).", "relaxation of the lowest candidates by B3LYP-D4 in C-PCM water, in PySCF, 2 runs (7 to 8 atoms): 51 to 68 s each on 4 vCPUs (AMD EPYC).", "vibrations by B3LYP-D4 in C-PCM water, in PySCF, 2 runs (7 to 8 atoms): 86 to 151 s each on 4 vCPUs (AMD EPYC).", "def2-TZVPD single points in PySCF, in four functionals in SMD water, and in ωB97M-V also in C-PCM and a vacuum, 5 runs (7 to 17 atoms): 83 to 347 s each on 4 vCPUs (AMD EPYC)."]}